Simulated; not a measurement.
{"material": "amorphous AlN on monolayer MoS₂", "family": "amorphous insulators on monolayer channels", "design": {"channel": "MoS2", "host": "Al", "guest": null, "share": 0.3, "nitrogen": 1}, "what": "one periodic stack of amorphous AlN and monolayer MoS₂, with two interfaces", "formula": "Al79Mo12H8N81OS24", "method": "A stack is periodic, with one perfect trigonal prismatic sheet of 12 formula units between the two faces of a film of the insulator. The film was melted and quenched alone by the learned potential PET-MAD, with every mass set to 25 u, and four hydrogens on each face, which extra anions balance (two H₂O in an oxide). Restraints kept it within 21 Å, the anions apart, and each hydrogen on an anion near its face. That potential, with D3's dispersion, laid the sheet on the film and set the stack's height. Then r²SCAN+rVV10 relaxed its atoms for up to about eight steps at Γ, and r²SCAN at one other k-point lined up the sheet and the film's middle by the potentials at their atoms. The insulator's edges are medians over 6 cells of the glass alone, which PET-MAD quenched and r²SCAN relaxed. They are from PBE0 with 1/ε∞ of exact exchange, in one snapshot of PET-MAD's zero-point and 300 K vibrations. The sheet is cut from the 2H crystal, as r²SCAN+rVV10 relaxes that. Its edges are the free sheet's in HSE06, each moved as spin–orbit coupling moves r²SCAN's. The code is our DFT code, but for the crystal, the spin–orbit shifts and the glass's ε∞, which are VASP's.", "check_against_measurements": {"summary": "This method failed its check, against 20 barriers for holes by photoemission on MoS₂ and WS₂ of one or more layers. A change of insulator was 1.31 eV off (root mean square), where 0.5 was allowed and predicting no change gives 1.28. The values were 1.0 eV off, and the worst, one each of TiO₂ and ZnO, 2.5 eV. Three changes of channel on silica were 0.95 eV off, against 0.57. Six conduction edges by internal photoemission were from 0.4 eV too low to 1.4 eV too high. These figures are from before hydrogen was tethered to the anions in the melt. The channel's gap, which the barrier for electrons subtracts, is unchecked, as are the density, the permittivity and the bonds.", "properties": {}}, "caveats": ["The barriers rest on the dipoles of the film's faces, which the potential and the assumed amount of hydrogen set, and the standard errors leave that out. The potential feels no long-range field, and nothing keeps a film unpolarised. So a stack's barriers are for the film's middle, between faces whose own can differ by 2 eV. An insulator that is grown on a sheet may meet it quite differently, and its screening of the sheet's gap isn't included.", "A stack has a gap if r²SCAN gives it over 0.3 eV at its one k-point. The others are averaged in, and the mean is unsound if they are the majority.", "By our own rule, a cell is partly crystallised if its cations' strongest Bragg peak is over half a perfect crystal's. Glassy ones have 0.15 to 0.4 of it, and some lie between.", "The hybrid's gaps of these glasses can miss those of real films by about 2 eV either way. Silica's is 9.9 eV against a measured 8.9 (Afanas'ev and Stesmans, 2000).", "The quick quench leaves defects in some films, such as molecules of water, or silicon with under four anions."], "this_stack": {"electron_barrier_ev": 0.71, "hole_barrier_ev": 0.84, "r2scan_gap_at_one_k_point_ev": 0.638}, "mean_of_all_stacks": {"electron_barrier_ev": 1.31, "hole_barrier_ev": 0.24, "percent_with_a_gap": 68.75}, "partly_crystallised": false, "strongest_bragg_peak_of_the_cations": 0.254, "closest_pair_across_without_hydrogen": {"atoms": "S–Al", "angstrom": 2.57}, "hydrogens_on_no_anion": 0, "quench_ps": 13.8, "structure_from_learned_potential": {"lattice_angstrom": [[11.0, 0.0, 0.0], [-5.5, 9.526, 0.0], [0.0, 0.0, 26.202]], "sites_fractional": [["Mo", 0.1755, 0.6601, 0.0539], ["S", 0.8386, 0.3267, 0.9968], ["S", 0.8435, 0.3277, 0.115], ["Mo", 0.3422, 0.9932, 0.0558], ["S", 0.0082, 0.6599, 0.9953], ["S", 0.0106, 0.6606, 0.1139], ["Mo", 0.1762, 0.1591, 0.056], ["S", 0.8429, 0.8302, 0.9981], ["S", 0.8429, 0.8262, 0.1145], ["Mo", 0.3426, 0.4916, 0.0551], ["S", 0.0096, 0.1563, 0.9963], ["S", 0.0092, 0.1604, 0.1148], ["Mo", 0.5087, 0.8262, 0.0561], ["S", 0.1752, 0.4919, 0.9948], ["S", 0.1755, 0.491, 0.1113], ["Mo", 0.5086, 0.3266, 0.0553], ["S", 0.1776, 0.9933, 0.9963], ["S", 0.1755, 0.9927, 0.1154], ["Mo", 0.6727, 0.6586, 0.0559], ["S", 0.3426, 0.3255, 0.9956], ["S", 0.3426, 0.3264, 0.1151], ["Mo", 0.8418, 0.9951, 0.0562], ["S", 0.5061, 0.6599, 0.9979], ["S", 0.5074, 0.6586, 0.1158], ["Mo", 0.675, 0.1594, 0.0563], ["S", 0.3443, 0.8287, 0.9955], ["S", 0.3404, 0.825, 0.1147], ["Mo", 0.8419, 0.4945, 0.0556], ["S", 0.509, 0.1594, 0.9966], ["S", 0.5086, 0.1607, 0.1152], ["Mo", 0.0115, 0.8266, 0.0551], ["S", 0.6747, 0.4942, 0.996], ["S", 0.674, 0.4926, 0.1149], ["Mo", 0.0071, 0.324, 0.0543], ["S", 0.6754, 0.9935, 0.9966], ["S", 0.6755, 0.9932, 0.1159], ["N", 0.1666, 0.2751, 0.221], ["Al", 0.028, 0.0256, 0.6921], ["Al", 0.6318, 0.7944, 0.8427], ["N", 0.4088, 0.1469, 0.6586], ["N", 0.673, 0.693, 0.7952], ["N", 0.8721, 0.733, 0.5817], ["Al", 0.1503, 0.2591, 0.3733], ["N", 0.5665, 0.9219, 0.5401], ["Al", 0.8173, 0.2672, 0.745], ["Al", 0.6332, 0.0885, 0.5816], ["N", 0.5852, 0.1438, 0.8403], ["N", 0.6308, 0.3554, 0.3802], ["N", 0.2874, 0.8004, 0.6433], ["Al", 0.1434, 0.9191, 0.525], ["N", 0.422, 0.3787, 0.5859], ["N", 0.126, 0.5464, 0.2187], ["Al", 0.9899, 0.5784, 0.248], ["Al", 0.7391, 0.9076, 0.2687], ["N", 0.2047, 0.4609, 0.3809], ["Al", 0.8325, 0.5126, 0.3397], ["Al", 0.6245, 0.0228, 0.4745], ["Al", 0.2547, 0.8606, 0.7534], ["Al", 0.872, 0.3725, 0.6314], ["N", 0.133, 0.2899, 0.589], ["O", 0.0185, 0.3517, 0.3019], ["Al", 0.501, 0.4042, 0.4042], ["N", 0.3614, 0.7902, 0.3537], ["Al", 0.809, 0.8119, 0.9063], ["N", 0.6346, 0.6672, 0.5066], ["Al", 0.0109, 0.1099, 0.24], ["Al", 0.1742, 0.617, 0.6816], ["Al", 0.9365, 0.156, 0.5808], ["N", 0.4456, 0.9593, 0.7351], ["N", 0.3934, 0.7094, 0.4598], ["Al", 0.9936, 0.1013, 0.871], ["Al", 0.5274, 0.5087, 0.7879], ["Al", 0.3776, 0.7608, 0.5266], ["N", 0.8184, 0.9496, 0.8539], ["N", 0.3469, 0.4926, 0.7809], ["N", 0.0587, 0.2096, 0.8091], ["Al", 0.7944, 0.0798, 0.6785], ["Al", 0.6044, 0.1704, 0.3978], ["N", 0.8141, 0.8878, 0.343], ["Al", 0.9236, 0.9987, 0.4683], ["N", 0.2883, 0.5946, 0.5679], ["N", 0.6273, 0.4414, 0.8277], ["N", 0.4407, 0.0987, 0.3343], ["Al", 0.2728, 0.0942, 0.3539], ["Al", 0.4899, 0.4736, 0.5191], ["N", 0.8292, 0.6505, 0.6971], ["N", 0.5463, 0.5007, 0.7159], ["N", 0.6192, 0.0417, 0.6503], ["N", 0.8309, 0.2453, 0.5763], ["N", 0.4678, 0.0263, 0.4468], ["Al", 0.8803, 0.0211, 0.7857], ["N", 0.5701, 0.2051, 0.5541], ["Al", 0.3439, 0.8291, 0.4247], ["Al", 0.5006, 0.9654, 0.3255], ["Al", 0.2502, 0.5175, 0.4475], ["Al", 0.54, 0.5602, 0.269], ["N", 0.7104, 0.9142, 0.4496], ["Al", 0.7717, 0.2278, 0.8511], ["Al", 0.1031, 0.3087, 0.6687], ["N", 0.9036, 0.4181, 0.393], ["Al", 0.7843, 0.4659, 0.4301], ["Al", 0.8258, 0.6812, 0.5145], ["Al", 0.1707, 0.7662, 0.3503], ["N", 0.7334, 0.5947, 0.2998], ["N", 0.8978, 0.3711, 0.8035], ["N", 0.9716, 0.7006, 0.7969], ["N", 0.6553, 0.7288, 0.2376], ["N", 0.838, 0.6396, 0.3974], ["Al", 0.9698, 0.7862, 0.7366], ["Al", 0.6946, 0.8592, 0.5253], ["N", 0.3024, 0.4143, 0.4915], ["Al", 0.0554, 0.8324, 0.8552], ["N", 0.9207, 0.2848, 0.6842], ["Al", 0.0326, 0.5725, 0.7975], ["N", 0.2564, 0.4972, 0.6715], ["Al", 0.3046, 0.2588, 0.4664], ["N", 0.5357, 0.6009, 0.3859], ["Al", 0.0122, 0.7929, 0.4157], ["N", 0.9143, 0.0388, 0.6409], ["N", 0.8602, 0.5943, 0.212], ["Al", 0.4673, 0.8629, 0.6684], ["N", 0.1179, 0.9072, 0.3587], ["N", 0.9754, 0.1538, 0.4178], ["Al", 0.3029, 0.1525, 0.7138], ["Al", 0.4169, 0.5618, 0.7121], ["Al", 0.3108, 0.6356, 0.8014], ["N", 0.0354, 0.6138, 0.3149], ["Al", 0.7057, 0.4577, 0.2467], ["N", 0.7431, 0.2171, 0.4658], ["Al", 0.5433, 0.1245, 0.6954], ["N", 0.0722, 0.4489, 0.4826], ["N", 0.6897, 0.0916, 0.3554], ["Al", 0.7061, 0.7219, 0.7237], ["N", 0.021, 0.5643, 0.6326], ["N", 0.7541, 0.347, 0.2855], ["N", 0.721, 0.4153, 0.6332], ["N", 0.7555, 0.0646, 0.7513], ["Al", 0.0057, 0.9544, 0.3173], ["Al", 0.2267, 0.2935, 0.7737], ["Al", 0.535, 0.2993, 0.6079], ["Al", 0.3035, 0.2966, 0.2667], ["N", 0.8438, 0.0985, 0.2561], ["Al", 0.2441, 0.1908, 0.5734], ["N", 0.5537, 0.9128, 0.2652], ["Al", 0.8226, 0.2209, 0.2963], ["N", 0.3585, 0.2149, 0.7827], ["N", 0.5113, 0.3538, 0.4738], ["Al", 0.2567, 0.0769, 0.8308], ["Al", 0.5731, 0.9013, 0.7553], ["N", 0.1074, 0.0212, 0.8709], ["N", 0.2609, 0.9119, 0.8245], ["N", 0.1911, 0.7691, 0.5297], ["Al", 0.5669, 0.2782, 0.3124], ["Al", 0.2479, 0.9552, 0.6443], ["N", 0.1895, 0.6613, 0.7508], ["Al", 0.8278, 0.7336, 0.2389], ["Al", 0.7927, 0.0133, 0.384], ["N", 0.2693, 0.1133, 0.5102], ["N", 0.8926, 0.7152, 0.8894], ["N", 0.1418, 0.7273, 0.4237], ["N", 0.9812, 0.8589, 0.4781], ["Al", 0.0392, 0.354, 0.8381], ["N", 0.6193, 0.7165, 0.9041], ["N", 0.1589, 0.9362, 0.7105], ["Al", 0.4608, 0.1631, 0.4955], ["Al", 0.1752, 0.6759, 0.5901], ["Al", 0.0542, 0.4755, 0.3524], ["Al", 0.8673, 0.614, 0.6304], ["Al", 0.7307, 0.6927, 0.3575], ["Al", 0.9274, 0.3016, 0.439], ["N", 0.9568, 0.9194, 0.2495], ["Al", 0.1681, 0.4213, 0.5336], ["Al", 0.3713, 0.5972, 0.3483], ["Al", 0.1645, 0.418, 0.2552], ["Al", 0.0577, 0.613, 0.482], ["N", 0.8831, 0.0011, 0.5386], ["N", 0.922, 0.2348, 0.8897], ["Al", 0.683, 0.4567, 0.6994], ["Al", 0.5607, 0.2655, 0.7965], ["Al", 0.5666, 0.7143, 0.4443], ["N", 0.1411, 0.9968, 0.5974], ["Al", 0.7919, 0.6333, 0.83], ["N", 0.35, 0.5039, 0.2857], ["N", 0.1561, 0.5492, 0.8461], ["N", 0.4821, 0.8135, 0.8176], ["N", 0.6563, 0.2877, 0.7341], ["N", 0.5012, 0.3633, 0.2626], ["Al", 0.3214, 0.4717, 0.6085], ["N", 0.3094, 0.2513, 0.3973], ["N", 0.1589, 0.1559, 0.3146], ["Al", 0.7618, 0.3233, 0.5247], ["N", 0.1703, 0.21, 0.7064], ["Al", 0.4485, 0.962, 0.8297], ["Al", 0.9412, 0.919, 0.592], ["N", 0.896, 0.9062, 0.7381], ["N", 0.8503, 0.5215, 0.4987], ["N", 0.5426, 0.763, 0.7047], ["H", 0.0953, 0.5039, 0.1832], ["H", 0.2176, 0.6373, 0.2117], ["H", 0.5849, 0.9828, 0.2359], ["H", 0.4817, 0.8188, 0.2504], ["H", 0.9197, 0.258, 0.9271], ["H", 0.5982, 0.4199, 0.8652], ["H", 0.1664, 0.5782, 0.8834], ["H", 0.5623, 0.6136, 0.9129]]}, "structure_after_r2scan": {"lattice_angstrom": [[11.0, 0.0, 0.0], [-5.5, 9.526, 0.0], [0.0, 0.0, 26.202]], "sites_fractional": [["Mo", 0.1503, 0.6, 0.0588], ["S", 0.8128, 0.2664, 0.0029], ["S", 0.8172, 0.2693, 0.1217], ["Mo", 0.3166, 0.9344, 0.0609], ["S", 0.9828, 0.6008, 0.0], ["S", 0.9865, 0.602, 0.119], ["Mo", 0.1496, 0.0993, 0.0615], ["S", 0.8161, 0.7714, 0.0032], ["S", 0.8176, 0.7677, 0.1212], ["Mo", 0.3156, 0.4308, 0.0617], ["S", 0.9818, 0.0989, 0.0018], ["S", 0.9835, 0.1016, 0.1216], ["Mo", 0.4839, 0.767, 0.0621], ["S", 0.1497, 0.4308, 0.0007], ["S", 0.1489, 0.4319, 0.1192], ["Mo", 0.4825, 0.2668, 0.0612], ["S", 0.1509, 0.9343, 0.0011], ["S", 0.1498, 0.9327, 0.1212], ["Mo", 0.6485, 0.6003, 0.0622], ["S", 0.3157, 0.2653, 0.0014], ["S", 0.316, 0.2651, 0.1217], ["Mo", 0.8147, 0.9353, 0.0627], ["S", 0.4803, 0.5978, 0.0037], ["S", 0.4817, 0.5987, 0.1224], ["Mo", 0.6485, 0.0999, 0.0627], ["S", 0.3196, 0.7688, 0.0009], ["S", 0.3156, 0.7672, 0.12], ["Mo", 0.8173, 0.436, 0.0612], ["S", 0.4841, 0.101, 0.0019], ["S", 0.481, 0.1001, 0.1217], ["Mo", 0.9847, 0.768, 0.0606], ["S", 0.6493, 0.435, 0.0019], ["S", 0.6498, 0.4331, 0.1214], ["Mo", 0.9817, 0.2664, 0.0612], ["S", 0.6489, 0.935, 0.0028], ["S", 0.6482, 0.9332, 0.1231], ["N", 0.1691, 0.2863, 0.2191], ["Al", 0.0327, 0.0372, 0.691], ["Al", 0.6387, 0.8098, 0.8425], ["N", 0.4134, 0.1584, 0.6574], ["N", 0.6796, 0.7078, 0.7948], ["N", 0.874, 0.7443, 0.5809], ["Al", 0.1558, 0.2703, 0.3716], ["N", 0.5716, 0.9343, 0.5385], ["Al", 0.8231, 0.2793, 0.7441], ["Al", 0.639, 0.1012, 0.5801], ["N", 0.5928, 0.1573, 0.8388], ["N", 0.6363, 0.3673, 0.3784], ["N", 0.2922, 0.8121, 0.6424], ["Al", 0.1496, 0.931, 0.5226], ["N", 0.427, 0.3908, 0.5846], ["N", 0.1526, 0.5815, 0.2211], ["Al", 0.001, 0.5979, 0.2459], ["Al", 0.7374, 0.9164, 0.2667], ["N", 0.2075, 0.4708, 0.3787], ["Al", 0.8337, 0.5213, 0.3374], ["Al", 0.6294, 0.0347, 0.4726], ["Al", 0.2611, 0.873, 0.7519], ["Al", 0.8775, 0.3848, 0.6303], ["N", 0.1391, 0.3025, 0.5877], ["O", 0.0209, 0.3639, 0.2981], ["Al", 0.5072, 0.4163, 0.4025], ["N", 0.3636, 0.7998, 0.3519], ["Al", 0.8108, 0.8214, 0.9078], ["N", 0.6395, 0.6796, 0.5053], ["Al", 0.0121, 0.118, 0.2355], ["Al", 0.1801, 0.629, 0.6804], ["Al", 0.9418, 0.1685, 0.5793], ["N", 0.4519, 0.9712, 0.7334], ["N", 0.3973, 0.7199, 0.4581], ["Al", 0.0008, 0.1129, 0.8698], ["Al", 0.5342, 0.5242, 0.7872], ["Al", 0.3832, 0.7721, 0.5249], ["N", 0.8261, 0.9622, 0.8527], ["N", 0.3525, 0.5047, 0.7797], ["N", 0.0648, 0.2215, 0.8078], ["Al", 0.7998, 0.0922, 0.677], ["Al", 0.6048, 0.1799, 0.3947], ["N", 0.8164, 0.8985, 0.3397], ["Al", 0.9271, 0.0095, 0.4665], ["N", 0.2941, 0.607, 0.5668], ["N", 0.6333, 0.4551, 0.8267], ["N", 0.445, 0.1097, 0.3335], ["Al", 0.2762, 0.1058, 0.3525], ["Al", 0.4945, 0.4856, 0.5175], ["N", 0.8361, 0.6628, 0.6966], ["N", 0.5542, 0.5158, 0.7154], ["N", 0.6247, 0.0547, 0.649], ["N", 0.8363, 0.2577, 0.5753], ["N", 0.4724, 0.0378, 0.4452], ["Al", 0.8864, 0.034, 0.7844], ["N", 0.5752, 0.2175, 0.5529], ["Al", 0.3478, 0.8401, 0.4231], ["Al", 0.5026, 0.9754, 0.3236], ["Al", 0.254, 0.5279, 0.4454], ["Al", 0.5461, 0.5718, 0.2666], ["N", 0.7153, 0.9256, 0.448], ["Al", 0.7798, 0.241, 0.8507], ["Al", 0.1086, 0.3205, 0.6673], ["N", 0.9072, 0.4274, 0.391], ["Al", 0.7905, 0.4787, 0.428], ["Al", 0.8299, 0.6927, 0.5131], ["Al", 0.1726, 0.7769, 0.3493], ["N", 0.7371, 0.6049, 0.2974], ["N", 0.905, 0.3829, 0.8028], ["N", 0.9783, 0.7142, 0.7967], ["N", 0.6591, 0.7407, 0.2344], ["N", 0.8422, 0.6511, 0.3953], ["Al", 0.9762, 0.799, 0.7361], ["Al", 0.6997, 0.8718, 0.5235], ["N", 0.3076, 0.4267, 0.4898], ["Al", 0.062, 0.8461, 0.8549], ["N", 0.9265, 0.2971, 0.6832], ["Al", 0.0391, 0.5857, 0.7968], ["N", 0.2619, 0.5088, 0.6704], ["Al", 0.311, 0.2718, 0.4647], ["N", 0.5393, 0.6117, 0.3842], ["Al", 0.0154, 0.8044, 0.414], ["N", 0.9195, 0.0507, 0.6396], ["N", 0.8651, 0.6049, 0.2106], ["Al", 0.4726, 0.8761, 0.6674], ["N", 0.1207, 0.9191, 0.3573], ["N", 0.9792, 0.1642, 0.416], ["Al", 0.3065, 0.1614, 0.7127], ["Al", 0.4227, 0.5739, 0.7107], ["Al", 0.3177, 0.6488, 0.8003], ["N", 0.0382, 0.6245, 0.3135], ["Al", 0.7098, 0.4664, 0.2446], ["N", 0.7491, 0.2273, 0.4649], ["Al", 0.5484, 0.1373, 0.694], ["N", 0.0773, 0.4604, 0.481], ["N", 0.6924, 0.1009, 0.3529], ["Al", 0.7119, 0.7331, 0.7228], ["N", 0.0266, 0.5764, 0.6314], ["N", 0.7534, 0.3538, 0.2836], ["N", 0.7264, 0.4276, 0.6324], ["N", 0.7617, 0.0769, 0.7497], ["Al", 0.0108, 0.9671, 0.3144], ["Al", 0.233, 0.3055, 0.7723], ["Al", 0.5405, 0.3119, 0.6065], ["Al", 0.3073, 0.3095, 0.2653], ["N", 0.8453, 0.1063, 0.2529], ["Al", 0.2499, 0.2026, 0.5718], ["N", 0.5528, 0.921, 0.263], ["Al", 0.8241, 0.23, 0.293], ["N", 0.3633, 0.2252, 0.7816], ["N", 0.5153, 0.365, 0.4725], ["Al", 0.265, 0.0898, 0.8303], ["Al", 0.5796, 0.913, 0.7538], ["N", 0.1175, 0.0359, 0.8708], ["N", 0.2677, 0.9244, 0.8231], ["N", 0.197, 0.781, 0.5282], ["Al", 0.5683, 0.2885, 0.3102], ["Al", 0.2529, 0.9666, 0.6427], ["N", 0.1958, 0.6739, 0.7498], ["Al", 0.8312, 0.7446, 0.2377], ["Al", 0.7962, 0.024, 0.3816], ["N", 0.274, 0.1257, 0.5085], ["N", 0.8982, 0.7306, 0.8887], ["N", 0.1463, 0.7403, 0.4224], ["N", 0.9851, 0.8701, 0.4769], ["Al", 0.0475, 0.3669, 0.8373], ["N", 0.624, 0.7399, 0.9054], ["N", 0.1653, 0.9486, 0.7094], ["Al", 0.4665, 0.1758, 0.494], ["Al", 0.1809, 0.6882, 0.5887], ["Al", 0.0562, 0.484, 0.3497], ["Al", 0.873, 0.6265, 0.6294], ["Al", 0.735, 0.7035, 0.3551], ["Al", 0.9314, 0.3126, 0.4374], ["N", 0.9671, 0.9304, 0.2462], ["Al", 0.1744, 0.4345, 0.5319], ["Al", 0.3751, 0.6071, 0.3463], ["Al", 0.1694, 0.4312, 0.2529], ["Al", 0.0628, 0.6247, 0.4805], ["N", 0.8887, 0.0139, 0.5371], ["N", 0.9316, 0.2482, 0.8893], ["Al", 0.6887, 0.4694, 0.6984], ["Al", 0.5672, 0.2794, 0.7952], ["Al", 0.5708, 0.7251, 0.4427], ["N", 0.1465, 0.0074, 0.5954], ["Al", 0.7975, 0.6478, 0.8293], ["N", 0.3546, 0.5138, 0.2839], ["N", 0.163, 0.5632, 0.8453], ["N", 0.4883, 0.8263, 0.816], ["N", 0.6624, 0.3004, 0.7328], ["N", 0.5046, 0.3744, 0.2605], ["Al", 0.3259, 0.4829, 0.607], ["N", 0.3153, 0.2638, 0.3958], ["N", 0.1644, 0.1677, 0.3131], ["Al", 0.7672, 0.335, 0.5229], ["N", 0.1755, 0.2213, 0.7052], ["Al", 0.4556, 0.9751, 0.828], ["Al", 0.9465, 0.9309, 0.5904], ["N", 0.9022, 0.9183, 0.7373], ["N", 0.8555, 0.5333, 0.4969], ["N", 0.548, 0.7748, 0.7031], ["H", 0.1599, 0.5764, 0.1826], ["H", 0.242, 0.6713, 0.2317], ["H", 0.5838, 0.9899, 0.2333], ["H", 0.4828, 0.826, 0.2481], ["H", 0.93, 0.2723, 0.9267], ["H", 0.6033, 0.4339, 0.8641], ["H", 0.1747, 0.5939, 0.8824], ["H", 0.552, 0.6484, 0.921]]}, "definitions": "The barrier for holes is the channel's valence edge less the insulator's, and that for electrons is the insulator's conduction edge less the channel's. By our own rule, the glass's valence edge passes over one filled level for every 20 anions, which in oxides usually puts it 0.2 to 0.7 eV under the highest, and with nitrogen can put it further. Its conduction edge passes over up to as many empty levels that are spread over fewer than ten atoms.", "run_times": ["r²SCAN and HSE06 on the channel in our DFT code, 2 runs (3 to 12 atoms): 8 to 30 s each on 16 vCPUs (AMD EPYC, Intel Xeon).", "melt, quench and vibrations of the glass with PET-MAD, 6 runs (142 atoms): 3,089 to 3,964 s each on 4 vCPUs (AMD EPYC).", "r²SCAN relaxation of the glass in our DFT code, 6 runs (142 atoms): 77 to 174 s each on 16 vCPUs (AMD EPYC, Intel Xeon).", "levels of the glass in our DFT code, once with HSE06 and twice with dielectric-dependent PBE0, 6 runs (142 atoms): 147 to 551 s each on 16 vCPUs (AMD EPYC, Intel Xeon).", "melt and quench of the film with PET-MAD, 16 runs (169 atoms): 2,270 to 3,282 s each on 4 vCPUs (AMD EPYC).", "relaxation of the sheet on the film with PET-MAD and D3, 16 runs (205 atoms): 475 to 1,348 s each on 4 vCPUs (AMD EPYC).", "r²SCAN+rVV10 relaxation of the stack in our DFT code, 16 runs (205 atoms): 54 to 188 s each on 16 vCPUs (AMD EPYC, Intel Xeon)."]}